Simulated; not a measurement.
{"material": "amorphous Al₂O₃ on InAlAs₂", "family": "amorphous insulators on silicon, germanium and other cubic channels", "design": {"channel": "InAlAs2", "host": "Al", "guest": null, "share": 0.1, "nitrogen": 0}, "what": "one periodic stack of amorphous Al₂O₃ and InAlAs₂(001), with two interfaces", "formula": "Al92In24As40O114", "method": "A stack is periodic, with two abrupt interfaces on InAlAs₂(001), and has no native oxide, interlayer, hydrogen or fixed charge. Both of the channel's faces end in Al and In. The insulator has just enough extra anions to take the electrons of the faces' cut bonds. The channel is an unstrained, ordered cell of eight atoms, and not a random alloy. The insulator was melted and quenched between the faces by the learned potential PET-MAD, with every mass set to 25 u, under restraints that keep the channel whole, its back bonds free of anions, the anions apart and the film unpolarised. Then r²SCAN relaxed it for up to about eight steps at one k-point, with the channel's inner planes held, and lined up the two sides by the potentials at their atoms. The insulator's edges are medians over 6 cells of the glass alone, which PET-MAD quenched and r²SCAN relaxed. They are from PBE0 with 1/ε∞ of exact exchange, in one snapshot of PET-MAD's zero-point and 300 K vibrations. The channel's edges are HSE06's at r²SCAN's lattice, with the valence edge raised as spin–orbit coupling raises r²SCAN's. The code is our DFT code, but for the channel's lattice and spin–orbit shift and the glass's ε∞, which are VASP's.", "check_against_measurements": {"summary": "This method failed its check, against internal photoemission from one group on 12 channels and photoemission from seven groups on silicon. Between channels, a change in the insulator's conduction edge over the channel's valence edge was 0.68 eV off (root mean square), where 0.5 was allowed and predicting no change gives 0.70. A change of insulator was 0.69 eV off for electrons, against 0.64, and 0.87 for holes, against 0.92. Without silica, both were about twice as far off as predicting no change. Against internal photoemission, the conduction edges of insulators other than silica lay 0.5 eV too low on silicon, on average, and 0.5 eV too high on germanium. Barriers for holes were 0.7 eV too high on average, and Al₂O₃'s and HfO₂'s on silicon 0.9 to 2.3 eV too high. Nine of the alloy channels weren't compared, SiGe among them. The channel's gap, which the barrier for electrons subtracts, is unchecked, as are the density, the permittivity and the bonds.", "properties": {}}, "caveats": ["The potential feels no long-range field, and it sets where the ions near the interface end up, and so the interface's dipole. Melting eight pairs again in r²SCAN moved their mean barriers by up to 0.7 eV, and the standard errors leave that out.", "A stack has a gap if r²SCAN gives it over 0.3 eV at its one k-point. The others are averaged in, and the mean is unsound if they are the majority.", "By our own rule, a cell is partly crystallised if its cations' strongest Bragg peak is over half a perfect crystal's. Glassy ones have 0.15 to 0.4 of it, and some lie between.", "The hybrid's gaps of these glasses can miss those of real films by about 2 eV either way. Silica's is 9.9 eV against a measured 8.9 (Afanas'ev and Stesmans, 2000)."], "against_photoemission": "In this design's mean, the insulator's conduction edge over the channel's valence edge is 0.31 eV below one group's measured value, and the barrier for holes is 1.51 eV above what follows from that group's gap of the insulator.", "this_stack": {"electron_barrier_ev": 1.985, "hole_barrier_ev": 3.904, "r2scan_gap_at_one_k_point_ev": 1.776}, "mean_of_all_stacks": {"electron_barrier_ev": 1.977, "hole_barrier_ev": 3.912, "percent_with_a_gap": 100.0}, "partly_crystallised": false, "strongest_bragg_peak_of_the_cations": 0.122, "mean_atom_of_the_channel_faces": {"bonds_to_insulator_anions": 2.25, "bonds_to_insulator_cations": 0.562, "bonds_along_the_face": 0.0, "share_with_under_four_bonds": 0.062}, "largest_force_left_ev_angstrom": 0.09, "quench_ps": 14.1, "structure_from_learned_potential": {"lattice_angstrom": [[11.771, 0.0, 0.0], [0.0, 11.771, 0.0], [0.0, 0.0, 31.992]], "sites_fractional": [["Al", 0.0531, 0.0271, 0.4693], ["In", 0.2617, 0.2673, 0.4459], ["Al", 0.0043, 0.5, 0.4435], ["In", 0.2235, 0.7231, 0.4469], ["Al", 0.539, 0.964, 0.4965], ["In", 0.7941, 0.284, 0.4569], ["Al", 0.472, 0.4685, 0.4645], ["In", 0.7342, 0.7153, 0.4677], ["As", 0.1123, 0.3695, 0.4026], ["As", 0.4047, 0.1189, 0.4182], ["As", 0.1078, 0.8815, 0.4117], ["As", 0.395, 0.6173, 0.415], ["As", 0.6155, 0.374, 0.4179], ["As", 0.903, 0.1241, 0.4181], ["As", 0.6021, 0.8618, 0.4246], ["As", 0.8786, 0.6351, 0.4106], ["Al", 0.9939, 0.2406, 0.3647], ["In", 0.2588, 0.0078, 0.3699], ["Al", 0.9986, 0.7553, 0.3661], ["In", 0.2553, 0.5039, 0.3657], ["Al", 0.5016, 0.247, 0.3695], ["In", 0.7456, 0.9937, 0.3757], ["Al", 0.503, 0.7504, 0.3698], ["In", 0.7458, 0.5004, 0.368], ["As", 0.1142, 0.125, 0.3219], ["As", 0.3858, 0.375, 0.3219], ["As", 0.1142, 0.625, 0.3219], ["As", 0.3858, 0.875, 0.3219], ["As", 0.6142, 0.125, 0.3219], ["As", 0.8858, 0.375, 0.3219], ["As", 0.6142, 0.625, 0.3219], ["As", 0.8858, 0.875, 0.3219], ["Al", 0.0, 0.0, 0.276], ["In", 0.25, 0.25, 0.276], ["Al", 0.0, 0.5, 0.276], ["In", 0.25, 0.75, 0.276], ["Al", 0.5, 0.0, 0.276], ["In", 0.75, 0.25, 0.276], ["Al", 0.5, 0.5, 0.276], ["In", 0.75, 0.75, 0.276], ["As", 0.1142, 0.375, 0.23], ["As", 0.3858, 0.125, 0.23], ["As", 0.1142, 0.875, 0.23], ["As", 0.3858, 0.625, 0.23], ["As", 0.6142, 0.375, 0.23], ["As", 0.8858, 0.125, 0.23], ["As", 0.6142, 0.875, 0.23], ["As", 0.8858, 0.625, 0.23], ["Al", 0.0, 0.25, 0.184], ["In", 0.25, 0.0, 0.184], ["Al", 0.0, 0.75, 0.184], ["In", 0.25, 0.5, 0.184], ["Al", 0.5, 0.25, 0.184], ["In", 0.75, 0.0, 0.184], ["Al", 0.5, 0.75, 0.184], ["In", 0.75, 0.5, 0.184], ["As", 0.1142, 0.125, 0.138], ["As", 0.3858, 0.375, 0.138], ["As", 0.1142, 0.625, 0.138], ["As", 0.3858, 0.875, 0.138], ["As", 0.6142, 0.125, 0.138], ["As", 0.8858, 0.375, 0.138], ["As", 0.6142, 0.625, 0.138], ["As", 0.8858, 0.875, 0.138], ["Al", 0.9924, 0.0101, 0.0929], ["In", 0.2382, 0.2629, 0.0952], ["Al", 0.9984, 0.5053, 0.0925], ["In", 0.2573, 0.7395, 0.0893], ["Al", 0.5038, 0.9946, 0.0958], ["In", 0.7515, 0.255, 0.0907], ["Al", 0.4903, 0.5111, 0.0921], ["In", 0.741, 0.7614, 0.0907], ["As", 0.1173, 0.3903, 0.0465], ["As", 0.3803, 0.1237, 0.0614], ["As", 0.1074, 0.8769, 0.0502], ["As", 0.3949, 0.6284, 0.036], ["As", 0.6074, 0.3869, 0.0489], ["As", 0.8971, 0.1432, 0.0428], ["As", 0.601, 0.8828, 0.0445], ["As", 0.8885, 0.6327, 0.0461], ["Al", 0.0394, 0.2551, 0.9956], ["In", 0.2371, 0.0197, 0.0147], ["Al", 0.9583, 0.7993, 0.0065], ["In", 0.2781, 0.4647, 0.9954], ["Al", 0.483, 0.246, 0.0145], ["In", 0.7314, 0.0318, 0.0077], ["Al", 0.5317, 0.7516, 0.9812], ["In", 0.7146, 0.5448, 0.0093], ["Al", 0.346, 0.3184, 0.6216], ["O", 0.6343, 0.5607, 0.8893], ["Al", 0.3704, 0.9596, 0.7266], ["Al", 0.4713, 0.7918, 0.899], ["Al", 0.8195, 0.3281, 0.7638], ["O", 0.7726, 0.4167, 0.8492], ["O", 0.9787, 0.6097, 0.5306], ["O", 0.8109, 0.6635, 0.5849], ["Al", 0.4231, 0.4416, 0.6994], ["Al", 0.1245, 0.305, 0.6456], ["Al", 0.5768, 0.3201, 0.6214], ["O", 0.3859, 0.6815, 0.6471], ["Al", 0.1305, 0.597, 0.5193], ["Al", 0.7092, 0.7016, 0.6196], ["O", 0.3171, 0.3462, 0.721], ["O", 0.3766, 0.9293, 0.5038], ["O", 0.0889, 0.8771, 0.6524], ["O", 0.2685, 0.3631, 0.8431], ["O", 0.4152, 0.6767, 0.8661], ["O", 0.9296, 0.8711, 0.8038], ["O", 0.2883, 0.1107, 0.5515], ["O", 0.3673, 0.5406, 0.5814], ["O", 0.4658, 0.6748, 0.9387], ["Al", 0.3554, 0.4406, 0.5372], ["O", 0.2186, 0.4429, 0.9305], ["O", 0.4569, 0.4011, 0.6486], ["O", 0.0059, 0.3363, 0.9537], ["Al", 0.7571, 0.088, 0.6143], ["Al", 0.8504, 0.7424, 0.7946], ["O", 0.4205, 0.7799, 0.5713], ["O", 0.7861, 0.6501, 0.8328], ["O", 0.8463, 0.8923, 0.989], ["O", 0.1572, 0.1669, 0.9851], ["Al", 0.979, 0.6987, 0.9115], ["Al", 0.5316, 0.8809, 0.583], ["O", 0.302, 0.0923, 0.8357], ["O", 0.962, 0.5497, 0.7074], ["Al", 0.3827, 0.9751, 0.8289], ["O", 0.4259, 0.578, 0.7202], ["Al", 0.243, 0.8132, 0.7629], ["O", 0.2321, 0.7111, 0.5141], ["Al", 0.8953, 0.3326, 0.8533], ["Al", 0.1778, 0.1545, 0.5858], ["O", 0.6543, 0.3183, 0.9207], ["O", 0.1633, 0.2512, 0.7881], ["O", 0.7126, 0.9001, 0.7138], ["Al", 0.3136, 0.6323, 0.8303], ["O", 0.5325, 0.0034, 0.8252], ["Al", 0.5602, 0.3128, 0.792], ["O", 0.5958, 0.875, 0.5347], ["O", 0.9913, 0.6553, 0.7944], ["O", 0.3061, 0.0901, 0.7302], ["Al", 0.8333, 0.8861, 0.6829], ["Al", 0.8051, 0.9555, 0.5176], ["O", 0.3361, 0.054, 0.9602], ["O", 0.641, 0.4056, 0.5804], ["O", 0.7323, 0.5626, 0.5136], ["O", 0.9151, 0.9656, 0.8968], ["O", 0.0396, 0.0397, 0.8213], ["O", 0.5865, 0.1636, 0.9909], ["O", 0.7191, 0.0341, 0.858], ["Al", 0.633, 0.1862, 0.9402], ["O", 0.7736, 0.5208, 0.6701], ["O", 0.0891, 0.2739, 0.5856], ["Al", 0.8229, 0.0877, 0.894], ["Al", 0.0655, 0.4314, 0.9193], ["O", 0.1968, 0.4845, 0.5454], ["O", 0.8288, 0.8067, 0.5129], ["O", 0.0738, 0.0441, 0.5872], ["Al", 0.7475, 0.3015, 0.5679], ["O", 0.4711, 0.0114, 0.6004], ["O", 0.6177, 0.6335, 0.7741], ["O", 0.7598, 0.0246, 0.5638], ["O", 0.4612, 0.2085, 0.6222], ["O", 0.8025, 0.4713, 0.7669], ["O", 0.1543, 0.9422, 0.5028], ["O", 0.5512, 0.7738, 0.7092], ["O", 0.3667, 0.3007, 0.9859], ["O", 0.3622, 0.9041, 0.781], ["O", 0.6158, 0.8028, 0.875], ["Al", 0.502, 0.54, 0.7698], ["Al", 0.5877, 0.1153, 0.8563], ["O", 0.3491, 0.3944, 0.4821], ["O", 0.393, 0.9136, 0.8813], ["O", 0.6624, 0.6844, 0.9805], ["Al", 0.0322, 0.1741, 0.7971], ["O", 0.0042, 0.563, 0.919], ["O", 0.9539, 0.9963, 0.5113], ["O", 0.6737, 0.3053, 0.6619], ["O", 0.5009, 0.5067, 0.517], ["Al", 0.665, 0.1213, 0.5328], ["O", 0.2251, 0.7474, 0.8111], ["O", 0.4521, 0.4348, 0.8946], ["Al", 0.4446, 0.655, 0.6003], ["Al", 0.9011, 0.7284, 0.552], ["O", 0.71, 0.8369, 0.7954], ["O", 0.1315, 0.7062, 0.7295], ["O", 0.3736, 0.5447, 0.7959], ["O", 0.0357, 0.392, 0.8634], ["Al", 0.6008, 0.8995, 0.6767], ["O", 0.8772, 0.3036, 0.7132], ["Al", 0.4179, 0.7131, 0.6967], ["O", 0.8887, 0.2065, 0.8791], ["O", 0.9238, 0.2791, 0.8007], ["O", 0.2428, 0.2059, 0.6326], ["Al", 0.6209, 0.5312, 0.5506], ["Al", 0.3081, 0.8234, 0.5389], ["Al", 0.9887, 0.2037, 0.7057], ["O", 0.533, 0.3989, 0.7367], ["O", 0.5348, 0.103, 0.9081], ["O", 0.4699, 0.9718, 0.686], ["O", 0.3161, 0.8178, 0.7141], ["O", 0.169, 0.1319, 0.4758], ["Al", 0.9897, 0.9228, 0.8509], ["O", 0.5917, 0.2559, 0.8426], ["Al", 0.2969, 0.2278, 0.8192], ["O", 0.7374, 0.2476, 0.5165], ["O", 0.2065, 0.8728, 0.5748], ["O", 0.0022, 0.7917, 0.9534], ["Al", 0.6496, 0.9095, 0.8359], ["Al", 0.0504, 0.5907, 0.7483], ["O", 0.6951, 0.026, 0.4887], ["O", 0.8305, 0.746, 0.9084], ["Al", 0.2701, 0.0398, 0.5023], ["Al", 0.3858, 0.2097, 0.7326], ["Al", 0.0686, 0.937, 0.5476], ["Al", 0.6325, 0.392, 0.8736], ["Al", 0.7187, 0.5304, 0.8055], ["Al", 0.0963, 0.6911, 0.8306], ["Al", 0.8739, 0.8695, 0.9367], ["O", 0.5154, 0.1046, 0.5232], ["O", 0.8652, 0.9866, 0.6425], ["O", 0.3775, 0.3142, 0.5665], ["O", 0.9504, 0.8902, 0.7175], ["Al", 0.6187, 0.2866, 0.7102], ["O", 0.1023, 0.3027, 0.7036], ["O", 0.9096, 0.4268, 0.4772], ["Al", 0.2239, 0.5311, 0.5992], ["Al", 0.3184, 0.3725, 0.896], ["O", 0.0419, 0.7829, 0.8691], ["Al", 0.5069, 0.0886, 0.6522], ["O", 0.8072, 0.7063, 0.7435], ["O", 0.03, 0.1415, 0.6601], ["O", 0.4207, 0.247, 0.7859], ["O", 0.5068, 0.1889, 0.7021], ["O", 0.6825, 0.2605, 0.7607], ["O", 0.1418, 0.6477, 0.6084], ["Al", 0.012, 0.0116, 0.636], ["Al", 0.2846, 0.1963, 0.9563], ["O", 0.9834, 0.3798, 0.6421], ["Al", 0.6632, 0.7677, 0.7476], ["O", 0.5015, 0.876, 0.9484], ["Al", 0.4353, 0.1403, 0.5693], ["Al", 0.1223, 0.7897, 0.6071], ["Al", 0.7152, 0.6846, 0.8797], ["O", 0.137, 0.9147, 0.7505], ["Al", 0.8877, 0.4298, 0.68], ["Al", 0.1442, 0.437, 0.8281], ["O", 0.6434, 0.1939, 0.5852], ["Al", 0.4371, 0.9989, 0.9265], ["O", 0.583, 0.4523, 0.8132], ["O", 0.1161, 0.5781, 0.4652], ["O", 0.9991, 0.8229, 0.5741], ["O", 0.7513, 0.0885, 0.9422], ["Al", 0.8336, 0.631, 0.6976], ["Al", 0.8701, 0.5027, 0.5229], ["Al", 0.088, 0.8345, 0.7055], ["O", 0.1252, 0.4698, 0.7719], ["O", 0.2277, 0.4174, 0.6349], ["O", 0.9865, 0.1108, 0.7491], ["O", 0.3031, 0.2316, 0.9061], ["O", 0.1776, 0.5739, 0.8485], ["Al", 0.1817, 0.3503, 0.7444], ["O", 0.651, 0.0429, 0.6514], ["O", 0.8681, 0.3991, 0.5619], ["Al", 0.488, 0.5743, 0.8992], ["O", 0.616, 0.8256, 0.6264], ["Al", 0.9513, 0.3132, 0.5945], ["Al", 0.9998, 0.9637, 0.7655], ["O", 0.5918, 0.6252, 0.5933], ["O", 0.8094, 0.7462, 0.6624], ["O", 0.8436, 0.2147, 0.6022]]}, "structure_after_r2scan": {"lattice_angstrom": [[11.771, 0.0, 0.0], [0.0, 11.771, 0.0], [0.0, 0.0, 31.992]], "sites_fractional": [["Al", 0.051, 0.0204, 0.4682], ["In", 0.2592, 0.2621, 0.4458], ["Al", 0.0018, 0.4964, 0.443], ["In", 0.2208, 0.7199, 0.4464], ["Al", 0.5365, 0.9581, 0.4956], ["In", 0.7915, 0.2797, 0.4563], ["Al", 0.4698, 0.4654, 0.4635], ["In", 0.7308, 0.7098, 0.4666], ["As", 0.1117, 0.366, 0.4026], ["As", 0.4056, 0.1179, 0.4174], ["As", 0.1073, 0.8781, 0.4105], ["As", 0.3937, 0.6168, 0.4151], ["As", 0.6144, 0.37, 0.4178], ["As", 0.9009, 0.1209, 0.4174], ["As", 0.6005, 0.8573, 0.4239], ["As", 0.8772, 0.6332, 0.4103], ["Al", 0.9924, 0.2391, 0.3645], ["In", 0.2582, 0.0069, 0.3698], ["Al", 0.9971, 0.7527, 0.3656], ["In", 0.254, 0.5022, 0.3661], ["Al", 0.5005, 0.2467, 0.3689], ["In", 0.744, 0.9912, 0.3757], ["Al", 0.5008, 0.7481, 0.369], ["In", 0.7436, 0.4977, 0.3681], ["As", 0.1142, 0.125, 0.3219], ["As", 0.3858, 0.375, 0.3219], ["As", 0.1142, 0.625, 0.3219], ["As", 0.3858, 0.875, 0.3219], ["As", 0.6142, 0.125, 0.3219], ["As", 0.8858, 0.375, 0.3219], ["As", 0.6142, 0.625, 0.3219], ["As", 0.8858, 0.875, 0.3219], ["Al", 0.0, 0.0, 0.276], ["In", 0.25, 0.25, 0.276], ["Al", 0.0, 0.5, 0.276], ["In", 0.25, 0.75, 0.276], ["Al", 0.5, 0.0, 0.276], ["In", 0.75, 0.25, 0.276], ["Al", 0.5, 0.5, 0.276], ["In", 0.75, 0.75, 0.276], ["As", 0.1142, 0.375, 0.23], ["As", 0.3858, 0.125, 0.23], ["As", 0.1142, 0.875, 0.23], ["As", 0.3858, 0.625, 0.23], ["As", 0.6142, 0.375, 0.23], ["As", 0.8858, 0.125, 0.23], ["As", 0.6142, 0.875, 0.23], ["As", 0.8858, 0.625, 0.23], ["Al", 0.0, 0.25, 0.184], ["In", 0.25, 0.0, 0.184], ["Al", 0.0, 0.75, 0.184], ["In", 0.25, 0.5, 0.184], ["Al", 0.5, 0.25, 0.184], ["In", 0.75, 0.0, 0.184], ["Al", 0.5, 0.75, 0.184], ["In", 0.75, 0.5, 0.184], ["As", 0.1142, 0.125, 0.138], ["As", 0.3858, 0.375, 0.138], ["As", 0.1142, 0.625, 0.138], ["As", 0.3858, 0.875, 0.138], ["As", 0.6142, 0.125, 0.138], ["As", 0.8858, 0.375, 0.138], ["As", 0.6142, 0.625, 0.138], ["As", 0.8858, 0.875, 0.138], ["Al", 0.9935, 0.0088, 0.0923], ["In", 0.2386, 0.2625, 0.0952], ["Al", 0.0002, 0.5035, 0.092], ["In", 0.2584, 0.7383, 0.0894], ["Al", 0.5042, 0.9936, 0.0948], ["In", 0.7519, 0.2537, 0.0908], ["Al", 0.4918, 0.5094, 0.0912], ["In", 0.7419, 0.7593, 0.0907], ["As", 0.1159, 0.3857, 0.045], ["As", 0.3799, 0.1234, 0.0607], ["As", 0.1073, 0.8736, 0.0495], ["As", 0.3941, 0.6264, 0.0348], ["As", 0.6077, 0.3833, 0.0475], ["As", 0.8965, 0.1415, 0.0422], ["As", 0.6003, 0.8772, 0.0434], ["As", 0.8886, 0.6308, 0.0457], ["Al", 0.039, 0.2487, 0.9943], ["In", 0.2375, 0.0167, 0.0145], ["Al", 0.9585, 0.7953, 0.0058], ["In", 0.2786, 0.4582, 0.9945], ["Al", 0.4838, 0.2423, 0.013], ["In", 0.7328, 0.0257, 0.0074], ["Al", 0.5331, 0.7444, 0.9798], ["In", 0.7167, 0.5416, 0.0079], ["Al", 0.3449, 0.31, 0.6203], ["O", 0.6344, 0.5499, 0.887], ["Al", 0.3682, 0.9491, 0.7253], ["Al", 0.4719, 0.7818, 0.898], ["Al", 0.8191, 0.3166, 0.7629], ["O", 0.772, 0.4046, 0.8472], ["O", 0.9761, 0.6032, 0.5288], ["O", 0.8071, 0.6581, 0.5828], ["Al", 0.4228, 0.4314, 0.6982], ["Al", 0.1237, 0.2957, 0.6449], ["Al", 0.576, 0.3108, 0.6203], ["O", 0.3842, 0.6725, 0.646], ["Al", 0.1289, 0.5905, 0.5183], ["Al", 0.7062, 0.6955, 0.6179], ["O", 0.3167, 0.3354, 0.7193], ["O", 0.3735, 0.9221, 0.5026], ["O", 0.0858, 0.8666, 0.6511], ["O", 0.2684, 0.3531, 0.8416], ["O", 0.4147, 0.6666, 0.8652], ["O", 0.9292, 0.8596, 0.8026], ["O", 0.2845, 0.1029, 0.5504], ["O", 0.3645, 0.5323, 0.58], ["O", 0.4688, 0.6647, 0.9375], ["Al", 0.3538, 0.4332, 0.5359], ["O", 0.2191, 0.4336, 0.9286], ["O", 0.4562, 0.3922, 0.6472], ["O", 0.0053, 0.3271, 0.9517], ["Al", 0.7555, 0.0801, 0.6136], ["Al", 0.8501, 0.7314, 0.7931], ["O", 0.4183, 0.771, 0.57], ["O", 0.7859, 0.6392, 0.8312], ["O", 0.8471, 0.8876, 0.988], ["O", 0.1582, 0.1619, 0.9836], ["Al", 0.9785, 0.6893, 0.911], ["Al", 0.5278, 0.8733, 0.5819], ["O", 0.3014, 0.081, 0.834], ["O", 0.9624, 0.5397, 0.7061], ["Al", 0.3823, 0.9641, 0.8277], ["O", 0.427, 0.5674, 0.7186], ["Al", 0.2423, 0.8016, 0.7617], ["O", 0.2303, 0.7044, 0.5133], ["Al", 0.8953, 0.3215, 0.8521], ["Al", 0.1752, 0.1449, 0.5854], ["O", 0.6548, 0.3073, 0.9185], ["O", 0.1637, 0.2393, 0.7867], ["O", 0.7108, 0.8905, 0.7122], ["Al", 0.3134, 0.6226, 0.8294], ["O", 0.5317, 0.9929, 0.8238], ["Al", 0.5595, 0.3022, 0.7905], ["O", 0.5915, 0.8679, 0.5335], ["O", 0.9914, 0.6445, 0.7931], ["O", 0.3046, 0.0798, 0.7283], ["Al", 0.8317, 0.8761, 0.682], ["Al", 0.8039, 0.9496, 0.5167], ["O", 0.3355, 0.0451, 0.9589], ["O", 0.6399, 0.3973, 0.5794], ["O", 0.7296, 0.5543, 0.5123], ["O", 0.9121, 0.9536, 0.8953], ["O", 0.0392, 0.0276, 0.8203], ["O", 0.5857, 0.1572, 0.9897], ["O", 0.7182, 0.0241, 0.8566], ["Al", 0.6324, 0.1765, 0.9391], ["O", 0.7746, 0.5087, 0.6691], ["O", 0.0877, 0.2646, 0.5847], ["Al", 0.8225, 0.077, 0.8928], ["Al", 0.0664, 0.4221, 0.9178], ["O", 0.1947, 0.4763, 0.5436], ["O", 0.8271, 0.8009, 0.5111], ["O", 0.0707, 0.0354, 0.5864], ["Al", 0.747, 0.2937, 0.5671], ["O", 0.4665, 0.0032, 0.5989], ["O", 0.618, 0.6226, 0.7723], ["O", 0.7584, 0.0171, 0.5629], ["O", 0.4598, 0.1998, 0.6206], ["O", 0.8016, 0.4598, 0.7654], ["O", 0.1511, 0.9348, 0.5016], ["O", 0.55, 0.7641, 0.708], ["O", 0.368, 0.2951, 0.9833], ["O", 0.3616, 0.8936, 0.7795], ["O", 0.6154, 0.7919, 0.8731], ["Al", 0.5023, 0.5297, 0.7687], ["Al", 0.5866, 0.1046, 0.8551], ["O", 0.347, 0.3914, 0.4805], ["O", 0.3926, 0.903, 0.8799], ["O", 0.6661, 0.6813, 0.9781], ["Al", 0.0325, 0.1625, 0.7967], ["O", 0.0057, 0.5537, 0.9173], ["O", 0.952, 0.9901, 0.51], ["O", 0.6728, 0.2931, 0.6607], ["O", 0.4994, 0.4996, 0.5162], ["Al", 0.6627, 0.1142, 0.5321], ["O", 0.2243, 0.737, 0.81], ["O", 0.4528, 0.4244, 0.8925], ["Al", 0.442, 0.6462, 0.5991], ["Al", 0.8989, 0.7219, 0.5505], ["O", 0.7093, 0.8268, 0.7938], ["O", 0.1309, 0.695, 0.728], ["O", 0.3737, 0.5373, 0.7943], ["O", 0.0357, 0.3816, 0.862], ["Al", 0.5987, 0.8907, 0.6756], ["O", 0.8782, 0.2921, 0.7124], ["Al", 0.4173, 0.7026, 0.6955], ["O", 0.8896, 0.1943, 0.877], ["O", 0.9242, 0.2683, 0.7994], ["O", 0.2421, 0.1972, 0.6315], ["Al", 0.6194, 0.5229, 0.5498], ["Al", 0.3062, 0.8162, 0.5381], ["Al", 0.9898, 0.1924, 0.7052], ["O", 0.5321, 0.3876, 0.7353], ["O", 0.5339, 0.0929, 0.9067], ["O", 0.4672, 0.962, 0.6844], ["O", 0.3157, 0.8069, 0.7129], ["O", 0.1682, 0.123, 0.4734], ["Al", 0.9881, 0.9116, 0.85], ["O", 0.5903, 0.2451, 0.8409], ["Al", 0.2968, 0.2171, 0.8184], ["O", 0.7346, 0.2406, 0.5156], ["O", 0.2042, 0.8653, 0.5736], ["O", 0.0001, 0.7828, 0.9526], ["Al", 0.6493, 0.8994, 0.8345], ["Al", 0.0504, 0.5797, 0.7473], ["O", 0.6926, 0.0191, 0.488], ["O", 0.8299, 0.7355, 0.9071], ["Al", 0.2665, 0.0319, 0.5015], ["Al", 0.3845, 0.1988, 0.7314], ["Al", 0.0663, 0.9297, 0.5466], ["Al", 0.6319, 0.3818, 0.8721], ["Al", 0.7189, 0.5189, 0.8043], ["Al", 0.0955, 0.6806, 0.8297], ["Al", 0.8708, 0.8592, 0.9359], ["O", 0.5128, 0.0982, 0.5222], ["O", 0.863, 0.9769, 0.6414], ["O", 0.3757, 0.3058, 0.5649], ["O", 0.9492, 0.8803, 0.7164], ["Al", 0.6179, 0.2751, 0.709], ["O", 0.1023, 0.293, 0.7025], ["O", 0.9067, 0.4214, 0.4759], ["Al", 0.221, 0.5218, 0.5976], ["Al", 0.3188, 0.3626, 0.8946], ["O", 0.0402, 0.7723, 0.868], ["Al", 0.5042, 0.0796, 0.651], ["O", 0.8069, 0.6967, 0.7418], ["O", 0.0302, 0.1311, 0.6594], ["O", 0.4198, 0.2366, 0.7844], ["O", 0.505, 0.1786, 0.7006], ["O", 0.6818, 0.2497, 0.7593], ["O", 0.1387, 0.6386, 0.6059], ["Al", 0.0099, 0.0018, 0.6353], ["Al", 0.2858, 0.1882, 0.9547], ["O", 0.9834, 0.3708, 0.6413], ["Al", 0.6625, 0.7574, 0.7463], ["O", 0.5012, 0.867, 0.9468], ["Al", 0.4315, 0.1326, 0.5682], ["Al", 0.1202, 0.7809, 0.6057], ["Al", 0.7153, 0.6741, 0.8783], ["O", 0.1361, 0.9028, 0.7493], ["Al", 0.8882, 0.4187, 0.6798], ["Al", 0.1443, 0.4273, 0.8271], ["O", 0.6426, 0.1861, 0.5843], ["Al", 0.436, 0.9891, 0.9252], ["O", 0.5825, 0.4415, 0.8114], ["O", 0.1143, 0.5746, 0.4639], ["O", 0.9972, 0.8153, 0.5726], ["O", 0.7505, 0.079, 0.9408], ["Al", 0.833, 0.6203, 0.6961], ["Al", 0.8677, 0.4959, 0.522], ["Al", 0.0863, 0.8236, 0.7044], ["O", 0.1252, 0.4587, 0.7708], ["O", 0.2264, 0.4084, 0.6334], ["O", 0.9876, 0.0995, 0.7483], ["O", 0.3046, 0.2214, 0.9041], ["O", 0.1777, 0.5637, 0.8471], ["Al", 0.182, 0.3392, 0.7435], ["O", 0.6482, 0.0341, 0.6499], ["O", 0.8678, 0.3909, 0.5606], ["Al", 0.4885, 0.564, 0.898], ["O", 0.6126, 0.8178, 0.625], ["Al", 0.9505, 0.3054, 0.5938], ["Al", 0.9996, 0.9528, 0.7647], ["O", 0.5892, 0.617, 0.5922], ["O", 0.8062, 0.736, 0.6609], ["O", 0.8429, 0.2067, 0.601]]}, "definitions": "The barrier for holes is the channel's valence edge less the insulator's, and that for electrons is the insulator's conduction edge less the channel's. By our own rule, the glass's valence edge passes over one filled level for every 20 anions, which in oxides usually puts it 0.2 to 0.7 eV under the highest, and with nitrogen can put it further. Its conduction edge passes over up to as many empty levels that are spread over fewer than ten atoms.", "run_times": ["r²SCAN and HSE06 on the channel's crystal in our DFT code (8 atoms): 322 s on 16 vCPUs (Intel Xeon).", "melt, quench and vibrations of the glass with PET-MAD, 6 runs (125 atoms): 1,840 to 2,189 s each on 4 vCPUs (Intel Xeon).", "r²SCAN relaxation of the glass in our DFT code, 6 runs (125 atoms): 111 to 282 s each on 16 vCPUs (AMD EPYC, Intel Xeon).", "levels of the glass in our DFT code, once with HSE06 and twice with dielectric-dependent PBE0, 6 runs (125 atoms): 141 to 354 s each on 16 vCPUs (AMD EPYC, Intel Xeon).", "melt and quench of the insulator on the channel with PET-MAD, 10 runs (270 atoms): 709 to 1,705 s each on 16 vCPUs (AMD EPYC, Intel Xeon).", "r²SCAN relaxation of the stack in our DFT code, 10 runs (270 atoms): 122 to 547 s each on 16 vCPUs (AMD EPYC, Intel Xeon)."]}